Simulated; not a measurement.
{"formula": "BaCu2O2", "space_group": "I4_1/amd", "property": "point defect", "of": {"defect": "La on Ba's site"}, "method": {"name": "HSE06 supercell at one k-point, with the atoms held where r²SCAN left them after a search in PBEsol, and corrected for its size", "program": "VASP 6.6.1, with our DFT code for the band gap and the permittivities, and pydefect 0.10.1 for the correction", "known_error": "Twenty donors' levels were 0.13 eV from measured ones on average, but the eight deeper than 0.1 eV were 0.3 off and the worst 1.2."}, "notes": ["Charges from +1 to −1 were calculated, in a supercell of 50 atoms whose images lie 10.0 Å apart. There, at one mean-value k-point, away from Γ, VASP relaxed eight defect structures with PBEsol, and then, with r²SCAN, the best at each charge that the defect held. A relaxation stops, often at its first step in the second functional, once it is predicted to gain under 4 meV more in the first or 8 meV in the second, and that gain is counted. One that runs out of steps may have up to 50 meV left. The size correction (after Kumagai and Oba) uses a static permittivity of 11.0 to 16.5 by axis.", "Where La has a partly filled d or f shell, its levels are less sure, since its structures and spins are r²SCAN's, and a hybrid too can misplace such a shell.", "A DX centre isn't ruled out, since the search has missed that deep state of charge −1 in other such donors. Only the nearest neighbours are listed, so longer bonds may be left out.", "The remaining notes are on the crystal's structure and ground state.", "r²SCAN puts Cu's and Ag's filled d levels too high, so such a compound's gap is typically 0.8 to 1.5 eV too narrow, and can close."], "caution": "Some of these results are doubtful; see the notes after them.", "values": {"host_band_gap_eV": 2.58, "stable_charges": [1, 0], "further_charges_may_be_stable": true, "transition_levels": [{"charges": "+1/0", "above_valence_band_eV": 2.56, "below_conduction_band_eV": 0.02, "kind": "shallow donor"}]}, "structure": {"origin_choice": 2, "cell": {"a": 5.729, "c": 10.033}, "sites": [["Ba", "4a", 0, 0.75, 0.125], ["Cu", "8d", 0, 0, 0.5], ["O", "8e", 0, 0.25, 0.1372]], "relaxed_in": "r²SCAN", "starting_structure": "a measured one from the Crystallography Open Database"}, "ground_state": {"method": "r²SCAN", "program": "our DFT code", "energy_above_hull_meV_per_atom": 0, "magnetic_order": "none"}, "notes_on_the_results": {"notes": ["VASP then ran HSE06 on two of the defect's structures and on the perfect cell, with the atoms held. Those are the states that were stable in r²SCAN or might become so, and the hybrid hasn't tested any other charge. The valence-band top is the perfect cell's highest level, moved by r²SCAN's step from its k-point to the true top, and the gap of 2.6 eV is HSE06's by our DFT code.", "As the Fermi level rises through the gap, the defect's charge goes from +1 to 0. (+1/0) is shallow: no deeper state of its electron was found, and a hydrogen-like model with a calculated band mass of 0.36 free-electron masses binds it by roughly 0.023 eV. No negative state was found to be stable in the gap.", "Counting from the valence-band top, the study from r²SCAN's energies, in the same gap, has (+1/0) shallow, about 0.023 eV from the conduction-band bottom by a hydrogen-like model.", "At a charge of +1, it has 6 O at 2.41 to 2.55 Å, where Ba had 6 O at 2.63 to 2.87 Å.", "In HSE06 some of the charge is in a band at a charge of 0, so that state is left out.", "These further numbers aren't settled. A state at a charge of 0 isn't counted, since some of the charge is in a band. If it is counted, then by HSE06's own states, at +1 and 0, (+1/0) lies 0.37 eV inside the conduction band. The energy of so spread an electron depends on the cell. At its one k-point, the perfect crystal's lowest empty level lies 0.69 eV above the conduction-band bottom, and the electron gains up to 0.16 eV by exchange with itself.", "A shallow level's depth isn't the hybrid's own, since the model takes its mass and permittivity from the study in r²SCAN. HSE06 often makes so wide a gap too narrow, by a few tenths of an eV or, in the widest, by over 2 eV, so levels may lie further from one edge or both than is given, and one just inside the true gap may be missed."]}, "run_times": {"this_property": ["Our DFT code, r²SCAN single point (10 atoms, 75 k-points): 9 s on 4 vCPUs (Intel Xeon Platinum 8259CL).", "Our DFT code, HSE06 single point (10 atoms, 75 k-points): 19 s on 16 vCPUs (AMD EPYC).", "Our DFT code, r²SCAN single point with band energies (10 atoms, 5×5×5 k-mesh, bands at 4 k-points): 8 s on 4 vCPUs (AMD EPYC).", "Our DFT code, r²SCAN DFPT Γ-point phonons, permittivity and Born charges with their ground state (10 atoms, 5×5×5 k-mesh, 5×5×5 k-mesh for the density and further k-points of its own for the field's response): 31 s on 16 vCPUs (AMD EPYC).", "pydefect, finite-size charge corrections, 8 runs: 2 s each on 4 vCPUs (AMD EPYC), summing to 16 s.", "Its runs, timed or not, include those on the perfect crystal, and the semilocal search for the defect's structures."]}}